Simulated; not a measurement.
{"formula": "NaLi4AuO4", "space_group": "C2/m", "property": "relaxed structure and formation energy", "method": {"name": "r²SCAN", "program": "our DFT code", "known_error": "On oxides and halides in our tests, it missed measured formation enthalpies by 0.07 eV per atom and volumes by 1% on average. Its competing phases and elements may have used any of our builds. Put on one zero, their energies agreed within 0.13 meV per atom in nine of ten, but about one magnetic run in fifty ended in another state."}, "notes": ["A learned potential took the relaxation's first steps, and DFT finished it. No distortion of lower symmetry was looked for, except any that an order of spins or orbitals brings, so the crystal may be unstable against one.", "The values with spin–orbit coupling rest on a further run, with no atom moved. All the others leave it out. In our tests on six compounds, our DFT code and VASP differed by 0.01 eV per atom on average in the coupling's effect on the formation energy.", "The hull is built from a list of measured and predicted phases of these elements, in the same method. Most of those were relaxed by a learned potential and then loosely by DFT, which in a few left the potential's cell as it was.", "In our tests the cohesive energies of 22 transition metals missed by 0.4 eV per atom on average, and a compound carries its elements' errors in proportion.", "A label such as Li1 counts that element's sites, in the structure's order.", "The formation energy is relative to bcc Na, bcc Li, fcc Au and O₂ molecules.", "Our list of phases has no other structure of this formula, so none was compared.", "In our tests on compounds of Rh, Ir, Pd, Pt or Au with oxygen or a halogen, the gap in r²SCAN was typically 30 to 50% narrower than HSE06's, which may itself be too wide."], "structure": {"cell": {"a": 4.748, "b": 9.73, "c": 4.748, "beta": 99.46}, "sites": [["Na", "2a", 0, 0, 0], ["Li", "4g", 0, 0.2785, 0], ["Li", "4h", 0, 0.2132, 0.5], ["Au", "2d", 0, 0.5, 0.5], ["O", "8j", 0.2236, 0.349, 0.7356]], "relaxed_in": "r²SCAN", "before_relaxation": {"source": "a calculated one, made by putting other elements into a structure from the Materials Project or the Crystallography Open Database and relaxing it with the learned potential PET-OMat", "space_group": "C2/m", "cell": {"a": 4.832, "b": 9.781, "c": 4.825, "beta": 99.67}, "sites": [["Na", "2a", 0, 0, 0], ["Li", "4g", 0, 0.2817, 0], ["Li", "4h", 0, 0.2129, 0.5], ["Au", "2d", 0, 0.5, 0.5], ["O", "8j", 0.2226, 0.3485, 0.7356]]}}, "values": {"formation_energy_eV_per_atom": -1.585, "energy_above_hull_meV_per_atom": 3, "cohesive_energy_eV_per_atom": 3.8, "band_gap_eV": 2.1, "gap_is_direct": true, "least_direct_gap_eV": 2.1, "density_g_per_cm3": 4.78, "volume_Å3_per_atom": 10.82, "magnetic_order": "none", "formation_energy_with_spin_orbit_eV_per_atom": -1.596, "band_gap_with_spin_orbit_eV": 2.15, "least_direct_gap_with_spin_orbit_eV": 2.15, "dimensions_of_bonding": 3, "is_polar": false, "nearest_neighbours_Å": {"Li–O": 1.9, "Au–O": 2.04, "Na–O": 2.22}, "neighbours": {"Na": "4 O at 2.22 Å [NaO₄ square, angles 83 to 97°]", "Li1": "4 O (2 at 1.90 and 2 at 2.07 Å) [LiO₄ tetrahedron, angles 101 to 138°]", "Li2": "4 O (2 at 1.93 and 2 at 1.96 Å) [LiO₄, with angles of 94, 101, 104 and 144°]", "Au": "4 O at 2.04 Å [AuO₄ square]", "O": "4 Li at 1.90 to 2.07 Å, 1 Au at 2.04 Å and 1 Na at 2.22 Å"}, "shortest_distances_of_other_pairs_Å": {"Li–Li": 2.44, "Na–Li": 2.71, "Li–Au": 2.79, "Na–Au": 3.07}, "lowest_mixture_of_other_formulas": [{"formula": "Li5AuO4", "space_group": "C2/m", "share_of_atoms": 0.667, "formation_energy_eV_per_atom": -1.664, "structure_is_from": "the Materials Project"}, {"formula": "Na3AuO3", "space_group": "P4_2/mnm", "share_of_atoms": 0.233, "formation_energy_eV_per_atom": -1.205, "structure_is_from": "the Materials Project"}, {"formula": "Li2O", "space_group": "Fm-3m", "share_of_atoms": 0.1, "formation_energy_eV_per_atom": -1.982, "structure_is_from": "the Materials Project"}], "energy_above_that_mixture_meV_per_atom": 3}, "notes_on_the_results": {"notes": ["Through its 4 O, Na shares edges with 2 Li and 2 Au, and corners with 12 Li. Through its 4 O, Li1 shares edges with 1 Na and 4 Li, and corners with 2 Na, 4 Li (Li–O–Li 100 to 140°) and 4 Au. Through its 4 O, Li2 shares edges with 4 Li and 1 Au, and corners with 4 Na, 4 Li (Li–O–Li 100 to 140°) and 2 Au. Through its 4 O, Au shares edges with 2 Na and 2 Li, and corners with 12 Li.", "No moments survive from a start with parallel spins.", "The band gap is direct, at the zone-boundary point k = (0, 1, 0.5). Here k is in the reciprocal axes of the conventional cell."]}, "run_times": {"relaxation_and_ground_state": ["The learned potential PET-MAD, first guess at the structure, which DFT may not use (10 atoms): 12 s on 4 vCPUs (AMD EPYC).", "Our DFT code, r²SCAN single point, 3 runs (10 atoms): from 6 s (60 k-points) to 15 s (90 k-points, spin-polarised) on 4 vCPUs, summing to 30 s.", "Our DFT code, r²SCAN relaxation (10 atoms, 90 k-points, 6 steps): 13 s on 4 vCPUs (Intel Xeon).", "Our DFT code, r²SCAN single point with band energies (10 atoms, 90 k-points, bands at 193 k-points): 6 s on 16 vCPUs (Intel Xeon).", "Our DFT code, r²SCAN single point with band energies, 2 runs (10 atoms, 90 k-points): 6 s (bands at 18 k-points) and 11 s (bands at 41 k-points) on 4 vCPUs.", "Our DFT code, r²SCAN+SOC single point with band energies (10 atoms, 60 k-points, bands at 11 k-points): 8 s on 16 vCPUs (Intel Xeon).", "Together these used 8.5 vCPU-minutes."]}}